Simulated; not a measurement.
{"formula": "Hg3AsS4Cl", "space_group": "P6_3mc", "property": "Bader charges", "method": {"name": "r²SCAN, with Bader's analysis of the density", "program": "our DFT code", "known_error": "In our tests on over 100 crystals, our DFT code's and VASP's mean charges of an element differed by 0.01 e in the median, and by about 0.3 e at most, in perchlorates, where our DFT code's match a calculation with all the electrons."}, "notes": ["Sites are numbered by element in the order of the structure's list, and are given only where an element's atoms differ by 0.05 e or more.", "A Bader charge is not an oxidation state: in a salt it's usually smaller, and in an alloy it also counts how the atoms share the space.", "Our own script averages the atoms' charges, and gives any maximum of the density on a bond between two like atoms of a non-metal or metalloid to those atoms.", "The values leave out spin–orbit coupling.", "The remaining notes are on the crystal's structure and ground state.", "The gap in r²SCAN is typically 20 to 30% too narrow, by our tests."], "caution": "The crystal's structure or ground state is in some doubt; see the notes after the results.", "values": {"mean_charges_e": {"Hg": 0.63, "As": 0.86, "S": -0.53, "Cl": -0.65}, "charges_of_unlike_sites_e": {"S1": -0.48, "S2": -0.54}, "mean_basin_volumes_Å3": {"Hg": 23.8, "As": 22.8, "S": 25.5, "Cl": 30.1}}, "structure": {"cell": {"a": 7.511, "c": 9.263}, "sites": [["Hg", "6c", 0.4967, 0.5033, 0], ["As", "2a", 0, 0, 0.0166], ["S", "2b", "1/3", "2/3", 0.1349], ["S", "6c", 0.1487, 0.8513, 0.3853], ["Cl", "2b", "1/3", "2/3", 0.7115]], "relaxed_in": "r²SCAN", "starting_structure": "a measured one from the Crystallography Open Database"}, "ground_state": {"method": "r²SCAN", "program": "our DFT code", "energy_above_hull_meV_per_atom": 11, "magnetic_order": "none"}, "notes_on_the_results": {"notes": ["The remaining notes are on the crystal's structure and ground state.", "Its volume ends 5% larger than in the measured structure from which it began, which is beyond the usual error."]}, "run_times": {"this_property": ["Our DFT code, r²SCAN single point with Bader charges (18 atoms, 100 k-points): 40 s on 4 vCPUs (AMD EPYC)."]}}